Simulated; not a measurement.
{"formula": "CsRhCdH6", "space_group": "P312", "property": "effective masses", "method": {"name": "r²SCAN without spin–orbit coupling or phonons, as the bare bands' conductivity masses, averaged over each edge's carriers at 300 K", "program": "The DFT code and BoltzTraP2 26.3.1", "known_error": "We have no test on the edges of a gap that may lie between d levels, whose masses depend strongly on the functional."}, "notes": ["A carrier's mass is the harmonic mean over directions.", "The distance to the next band is the least at one k-point, among the states within 0.1 eV of the edge.", "Coordinates of k are in the reciprocal axes of the conventional cell.", "The remaining notes are on the crystal's structure and ground state.", "The gap in r²SCAN is typically 20 to 30% too narrow, by our tests."], "structure": {"cell": {"a": 4.9, "c": 6.475}, "sites": [["Cs", "1a", 0, 0, 0], ["Rh", "1d", "1/3", "2/3", 0.5], ["Cd", "1f", "2/3", "1/3", 0.5], ["H", "6l", 0.0703, 0.3971, 0.3432]], "relaxed_in": "r²SCAN", "starting_structure": "a calculated one from the Alexandria database"}, "values": {"electron_mass_mₑ": 1.2, "electron_masses_by_direction_mₑ": {"in the ab plane": 0.97, "along c": 2.3}, "electron_density_of_states_mass_mₑ": 2.0, "effective_density_of_conduction_states_at_300_K_per_cm3": 7.3e+19, "conduction_bottom_at": "near k = (0.33, 0.33, 0.26)", "distance_to_the_next_conduction_band_eV": 1.62, "hole_mass_mₑ": 1.1, "hole_masses_by_direction_mₑ": {"in the ab plane": 0.8, "along c": 2.9}, "hole_density_of_states_mass_mₑ": 1.7, "effective_density_of_valence_states_at_300_K_per_cm3": 5.5e+19, "valence_top_at": "near k = (0, 0, 0.3)", "distance_to_the_next_valence_band_eV": 0.0}, "ground_state": {"method": "r²SCAN", "program": "dft", "energy_above_hull_meV_per_atom": 0, "magnetic_order": "none"}, "run_times": {"this_property": ["r²SCAN single point with band energies, 3 runs (9 atoms, 81 k-points): from 7 s (bands at 3 k-points) to 11 s (bands at 54 k-points) on 4 vCPUs (AMD EPYC), summing to 25 s.", "r²SCAN single point with band energies, 4 runs (9 atoms, 81 k-points): from 7 s (bands at 250 k-points) to 9 s (bands at 320 k-points) on 16 vCPUs (AMD EPYC), summing to 31 s.", "BoltzTraP2, band interpolation and Boltzmann transport (9 atoms, 3 bands, 498 irreducible k-points): 22 s on 4 vCPUs (AMD EPYC).", "Together these used 11 vCPU-minutes."]}}